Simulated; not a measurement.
{"formula": "AuF2", "space_group": "Cmce", "property": "relaxed structure and formation energy", "method": {"name": "r²SCAN+rVV10", "program": "dft", "known_error": "On layered crystals in our tests, it missed measured formation enthalpies by 0.08 eV per atom and volumes by 1.9% on average; but in 131 F-rich crystals, r²SCAN+rVV10, mostly without a U, made every volume smaller than the measured one, by 6% on average. Its competing phases and elements may have used any of our builds. Put on one zero, their energies agreed within 0.13 meV per atom in nine of ten, but about one magnetic run in fifty ended in another state."}, "notes": ["A learned potential took the relaxation's first steps, and DFT finished it. No distortion of lower symmetry was looked for, except any that an order of spins or orbitals brings, so the crystal may be unstable against one.", "The values with spin–orbit coupling rest on a further run, with no atom moved and the spins started along c. All the others leave it out.", "The hull is built from a list of measured and predicted phases of these elements, in the same method. Most of those were relaxed by a learned potential and then loosely by DFT, which in a few left the potential's cell as it was.", "In our tests the cohesive energies of 22 transition metals missed by 0.4 eV per atom on average, and a compound carries its elements' errors in proportion.", "The formation energy is relative to fcc Au and F₂ molecules.", "Without a U, the gap in r²SCAN+rVV10 of a compound with moments on an open d shell can be several times too narrow.", "With spin–orbit coupling a gap in r²SCAN+rVV10 is usually too narrow, so it needn't be nearer the real one than the gap without.", "r²SCAN+rVV10 can choose the wrong magnetic order, or give one to a crystal that really has none."], "caution": "Some of these results are doubtful; see the notes after them.", "values": {"formation_energy_eV_per_atom": -0.971, "energy_above_hull_meV_per_atom": 71, "cohesive_energy_eV_per_atom": 2.83, "band_gap_eV": 0.71, "gap_is_direct": false, "least_direct_gap_eV": 0.98, "density_g_per_cm3": 8.77, "volume_Å3_per_atom": 14.83, "magnetic_order": "antiferromagnetic", "kind_of_order_is_decided_in_this_method": true, "net_moment_μB_per_formula_unit": 0.0, "formation_energy_with_spin_orbit_eV_per_atom": -0.975, "band_gap_with_spin_orbit_eV": 0.59, "dimensions_of_bonding": 2, "is_polar": false, "nearest_neighbours_Å": {"Au–F": 2.1}, "neighbours": {"Au": "4 F at 2.10 Å [AuF₄ square]", "F": "2 Au at 2.10 Å (137° apart)"}, "shortest_distances_of_other_pairs_Å": {"Au–Au": 3.9}, "lowest_mixture_of_other_formulas": [{"formula": "Au3F8", "space_group": "P2_1/c", "share_of_atoms": 0.917, "formation_energy_eV_per_atom": -1.137, "structure_is_from": "the Materials Project"}, {"formula": "Au", "share_of_atoms": 0.083}], "energy_above_that_mixture_meV_per_atom": 71}, "structure": {"cell": {"a": 5.908, "b": 5.921, "c": 5.088}, "sites": [["Au", "4a", 0, 0, 0], ["F", "8e", 0.25, 0.1309, 0.25]], "relaxed_in": "r²SCAN+rVV10", "before_relaxation": {"source": "a guess, made by putting other elements into another crystal's structure, and relaxing or resizing it with learned potentials", "space_group": "Cmce", "cell": {"a": 5.823, "b": 6.056, "c": 5.722}, "sites": [["Au", "4a", 0, 0, 0], ["F", "8e", 0.25, 0.0548, 0.25]]}}, "notes_on_the_results": {"notes": ["The crystal's relaxation moved far from the starting structure.", "Through its 4 F, Au shares corners with 4 Au (Au–F–Au 137°).", "The strongest bonds, judged by their lengths, form layers, and the shortest contact between those is F–F at 2.91 Å.", "No other structure of this formula was found to lie lower.", "The band gap is indirect, from the zone-boundary point k = (0, 0, 0.5) to a point near k = (0.5, 0, 0.5). The least direct gap lies at the zone-boundary point k = (0.5, 0.5, 0.5). Here k is in the reciprocal axes of the conventional cell."]}, "run_times": {"relaxation_and_ground_state": ["The learned potential PET-MAD, first guess at the structure, which DFT may not use (6 atoms): 13 s on 4 vCPUs (AMD EPYC).", "r²SCAN+rVV10 single point, 21 runs: from 5 s (6 atoms, 240 k-points, light settings) to 30 s (12 atoms, 96 k-points, spin-polarised, light settings) on 4 vCPUs (Intel Xeon), summing to 3.7 min.", "r²SCAN+rVV10 single point, 3 runs (spin-polarised, light settings): from 7 s (12 atoms, 108 k-points) to 9 s (12 atoms, 128 k-points) on 16 vCPUs (Intel Xeon), summing to 24 s.", "r²SCAN+rVV10 relaxation, 8 runs (6 atoms): from 6 s (392 k-points, 8 steps) to 42 s (980 k-points, spin-polarised, 7 steps) on 16 vCPUs (Intel Xeon), summing to 3.0 min.", "r²SCAN+rVV10 single point with band energies, 3 runs (6 atoms, 500 k-points, spin-polarised): from 9 s (bands at 15 k-points) to 17 s (bands at 47 k-points) on 16 vCPUs (Intel Xeon), summing to 36 s.", "r²SCAN+rVV10 single point with band energies (6 atoms, 144 k-points, bands at 13 k-points, spin-polarised): 7 s on 4 vCPUs (Intel Xeon).", "r²SCAN+rVV10+SOC single point with band energies, 2 runs (6 atoms, 144 k-points): 13 s (bands at 13 k-points) and 17 s (with a search for the band edges over many further k-points) on 16 vCPUs (Intel Xeon).", "Together these used 88 vCPU-minutes."]}}